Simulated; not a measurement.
{"formula": "NbMo7", "space_group": "P4/mmm", "property": "Bader charges", "method": {"name": "r²SCAN, with Bader's analysis of the density", "program": "our DFT code", "known_error": "In our tests on over 100 crystals, our DFT code's and VASP's mean charges of an element differed by 0.01 e in the median, and by about 0.3 e at most, in perchlorates, where our DFT code's match a calculation with all the electrons."}, "notes": ["Sites are numbered by element in the order of the structure's list, and are given only where an element's atoms differ by 0.05 e or more.", "A Bader charge is not an oxidation state: in a salt it's usually smaller, and in an alloy it also counts how the atoms share the space.", "Our own script averages the atoms' charges, and gives any maximum of the density on a bond between two like atoms of a non-metal or metalloid to those atoms.", "Electrons between the atoms, as in an electride, count as an atom's unless the density has a maximum there."], "structure": {"cell": {"a": 4.479, "c": 6.34}, "sites": [["Nb", "1a", 0, 0, 0], ["Mo", "1b", 0, 0, 0.5], ["Mo", "1c", 0.5, 0.5, 0], ["Mo", "1d", 0.5, 0.5, 0.5], ["Mo", "4i", 0, 0.5, 0.2526]], "relaxed_in": "r²SCAN", "starting_structure": "a calculated one from the Open Quantum Materials Database"}, "values": {"mean_charges_e": {"Nb": 0.68, "Mo": -0.1}, "charges_of_unlike_sites_e": {"Mo1": -0.01, "Mo2": -0.1, "Mo3": 0.0, "Mo4": -0.14}, "mean_basin_volumes_Å3": {"Nb": 14.2, "Mo": 16.1}}, "ground_state": {"method": "r²SCAN", "program": "our DFT code", "energy_above_hull_meV_per_atom": 0, "magnetic_order": "none"}, "run_times": {"this_property": ["Our DFT code, r²SCAN single point with Bader charges (8 atoms, 720 k-points): 20 s on 4 vCPUs (AMD EPYC)."]}}